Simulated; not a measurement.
{"formula": "MgZnSe2", "space_group": "I-42d", "property": "point defect", "of": {"defect": "Se vacancy"}, "method": {"name": "DD-RSH-CAM supercell at one k-point, with the atoms held where r²SCAN+rVV10 left them after a search in PBEsol, and corrected for its size", "program": "VASP 6.6.1, with our DFT code for the band gap and the permittivities, and pydefect 0.10.1 for the correction", "known_error": "Seven anion vacancies' levels were 0.2 eV from measured ones on average."}, "notes": ["Charges from +2 to −2 were calculated, in a supercell of 48 atoms whose images lie 10.8 Å apart. There, at one mean-value k-point, away from Γ, VASP relaxed 14 defect structures with PBEsol, and then, with r²SCAN+rVV10, the best at each charge that the defect held. A relaxation stops, often at its first step in the second functional, once it is predicted to gain under 4 meV more in the first or 8 meV in the second, and that gain is counted. One that runs out of steps may have up to 50 meV left. The size correction (after Kumagai and Oba) uses a static permittivity of 7.8 to 7.9 by axis.", "The remaining notes are on the crystal's structure and ground state.", "The gap in r²SCAN+rVV10 is typically 20 to 30% too narrow, by our tests."], "caution": "Some of these results are doubtful; see the notes after them.", "values": {"host_band_gap_eV": 3.84, "stable_charges": [2, 0, -1], "transition_levels": [{"charges": "+2/0", "above_valence_band_eV": 2.18, "below_conduction_band_eV": 1.66}, {"charges": "0/-1", "above_valence_band_eV": 3.55, "below_conduction_band_eV": 0.28}]}, "structure": {"cell": {"a": 5.8, "c": 11.514}, "sites": [["Mg", "4a", 0, 0, 0], ["Zn", "4b", 0, 0, 0.5], ["Se", "8d", 0.2657, 0.25, 0.125]], "relaxed_in": "r²SCAN+rVV10", "starting_structure": "a calculated one from the Alexandria database"}, "ground_state": {"method": "r²SCAN+rVV10", "program": "our DFT code", "energy_above_hull_meV_per_atom": 25, "magnetic_order": "none"}, "notes_on_the_results": {"notes": ["VASP then ran DD-RSH-CAM on five of the defect's structures and on the perfect cell, with the atoms held. Those are the states that were stable in r²SCAN or might become so, and the hybrid hasn't tested any other charge. The valence-band top is the perfect cell's highest level, moved by r²SCAN's step from its k-point to the true top, and the gap of 3.8 eV is DD-RSH-CAM's by our DFT code. DD-RSH-CAM's share of exact exchange falls from 100% at short range to 19% at long range, which is the inverse of the crystal's electronic permittivity, and is half way between at 0.4 Å.", "As the Fermi level rises through the gap, the defect's charge goes from +2 to 0, then −1. (+2/0) lies 2.18 eV above the valence-band top and 1.66 eV below the conduction-band bottom. It takes more than one electron at once (negative U), and there the charge +1 lies 0.18 eV higher. (0/−1) lies 3.55 eV above the valence-band top and 0.28 eV below the conduction-band bottom.", "Counting from the valence-band top, the study from r²SCAN+rVV10's energies, in HSE06's gap of 3.1 eV, has (+2/0) at 1.56 eV; (0/−1) at 2.86 eV. That puts (+2/0) 1.50 eV and (0/−1) 0.20 eV below HSE06's conduction-band bottom.", "At a charge of +2, its 2 nearest Zn (at first 2.45 Å away) move about 0.65 Å outwards, and its 2 nearest Mg (at first 2.56 Å away) move about 0.6 Å outwards. At a charge of 0, its 2 nearest Zn (at first 2.45 Å away) move about 0.6 Å inwards, and its 2 nearest Mg (at first 2.56 Å away) move about 0.15 Å inwards. At a charge of −1, with one unpaired electron and 56% of the atoms' spin on two Zn and two Mg, its 2 nearest Zn (at first 2.45 Å away) move by 0.5 to 0.7 Å inwards, and its 2 nearest Mg (at first 2.56 Å away) move about 0.3 Å inwards.", "Another form of this crystal is 1 meV per atom lower, so this one may be unstable to a distortion that this supercell can't hold."]}, "run_times": {"this_property": ["Our DFT code, r²SCAN DFPT permittivity and Born charges with their ground state (8 atoms, 75 k-points, further k-points of its own for the field's response): 34 s on 4 vCPUs (AMD EPYC).", "Our DFT code, RPA@r²SCAN dielectric matrix at one q-point with its ground state (8 atoms, 4 k-points, 808 empty bands, 150 eV screening cutoff): 17 s on 16 vCPUs (AMD EPYC).", "Our DFT code, DD-RSH-CAM single point (8 atoms, 75 k-points): 50 s on 16 vCPUs (AMD EPYC).", "Our DFT code, r²SCAN single point, 2 runs (8 atoms): 7 s (75 k-points) and 12 s (200 k-points) on 4 vCPUs (AMD EPYC).", "Our DFT code, r²SCAN single point with band energies, 3 runs (8 atoms): from 9 s (75 k-points, bands at 3 k-points) to 16 s (75 k-points, bands at 49 k-points) on 4 vCPUs (AMD EPYC), summing to 34 s.", "Our DFT code, HSE06 single point (8 atoms, 75 k-points): 32 s on 16 vCPUs (AMD EPYC).", "Our DFT code, r²SCAN DFPT Γ-point phonons, permittivity and Born charges with their ground state (8 atoms, 75 k-points, further k-points of its own for the field's response): 28 s on 16 vCPUs (AMD EPYC).", "pydefect, finite-size charge corrections, 18 runs: 2 to 4 s each on 4 vCPUs, summing to 45 s.", "Its runs, timed or not, include those on the perfect crystal, and the semilocal search for the defect's structures."]}}